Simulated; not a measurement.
{"formula": "LiGdPtSn", "space_group": "F-43m", "property": "orbital make-up of the electronic states", "method": {"name": "r²SCAN, with Löwdin's projections of the states", "program": "our DFT code", "known_error": "In our tests on 61 crystals, our DFT code and VASP agreed within 0.05 eV on a centre and 1 point on a share nine times in ten, but another choice of orbitals often changes a share by 10 to 60% of itself, and typically moves a centre by 0.1 eV, or by 0.3 for an early metal's d and 0.7 for a metal's p."}, "notes": ["Our DFT code projects the states on free atoms' orbitals, made orthogonal by Löwdin's method, and our own script averages over energy, so counts and shares are approximate.", "A shell's centre is the mean energy of the middle 80% of its filled states, over all its element's atoms, and its marks are the means around their 10% and 90% points. Its count includes its share of the bonds, so a formally empty shell has one too.", "r²SCAN puts Gd's filled 4f states about 3 eV too high, and its empty ones too low.", "Energies are from the valence-band top, and states are counted down to −12 eV, or −17 for Gd 5d, Sn 5s and Sn 5p. A shell may have gaps between its marks, so its centre is a mean and needn't be a level. Weight in a distant band can pull a mark far out, and the centre too.", "The shares of the highest filled and the lowest empty state are means over any states that are degenerate with them. Those within 0.3 eV can differ, since a flatter band nearby can outweigh that state.", "The rest of the states lies in shells that aren't named, such as most elements' outer s, or in no orbital, as between the atoms. Most metals' empty p shells aren't projected on, so their neighbours' counts and shares take in part of that weight.", "The d shell of Gd is wide enough to take in part of the neighbours' states, so its weight in the filled states can be too high.", "These states are calculated without spin–orbit coupling, which would split Gd 4f, Pt 5d and Sn 5p.", "The remaining notes are on the crystal's structure and ground state.", "In an intermetallic compound, boride, carbide or silicide of a transition metal, the gap in r²SCAN can be too wide as well as too narrow.", "r²SCAN can choose the wrong magnetic order, or give one to a crystal that really has none."], "structure": {"cell": {"a": 6.743}, "sites": [["Li", "4a", 0, 0, 0], ["Gd", "4c", 0.25, 0.25, 0.25], ["Pt", "4b", 0.5, 0.5, 0.5], ["Sn", "4d", 0.75, 0.75, 0.75]], "relaxed_in": "r²SCAN", "starting_structure": "a calculated one from the Open Quantum Materials Database"}, "values": {"filled_shells": {"Gd 5d": {"electrons_per_atom": 2.5, "centre_eV": -2.44, "lower_mark_eV": -6.1, "upper_mark_eV": -0.5}, "Gd 4f": {"electrons_per_atom": 7.0, "centre_eV": -5.05, "lower_mark_eV": -5.1, "upper_mark_eV": -4.9}, "Pt 5d": {"electrons_per_atom": 9.0, "centre_eV": -3.41, "lower_mark_eV": -4.4, "upper_mark_eV": -2.1}, "Sn 5s": {"electrons_per_atom": 1.3, "centre_eV": -7.85, "lower_mark_eV": -8.8, "upper_mark_eV": -3.5}, "Sn 5p": {"electrons_per_atom": 3.1, "centre_eV": -2.72, "lower_mark_eV": -5.0, "upper_mark_eV": -0.7}}, "shares_within_0.3_eV_of_the_valence_band_top_percent": {"Gd 5d": 66, "Sn 5p": 18, "Pt 5d": 6, "Gd 4f": 1, "the rest": 8}, "shares_within_0.3_eV_of_the_conduction_band_bottom_percent": {"Gd 5d": 38, "Pt 5d": 25, "Sn 5p": 18, "Gd 4f": 5, "Sn 5s": 2, "the rest": 13}, "shares_of_the_highest_filled_state_percent": {"Gd 5d": 77, "Sn 5p": 12, "Pt 5d": 1, "Gd 4f": 1, "the rest": 9}, "shares_of_the_lowest_empty_state_percent": {"Gd 5d": 39, "Pt 5d": 30, "Sn 5p": 15, "the rest": 15}}, "ground_state": {"method": "r²SCAN", "program": "our DFT code", "energy_above_hull_meV_per_atom": 0, "magnetic_order": "antiferromagnetic"}, "run_times": {"this_property": ["Our DFT code, r²SCAN single point with density of states (8 atoms, 7×7×7 k-mesh, 14×14×14 k-mesh for the density of states, spin-polarised): 54 s on 16 vCPUs (Intel Xeon)."]}}